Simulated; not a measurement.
{"formula": "YAgSe2", "space_group": "P-3m1", "property": "relaxed structure and formation energy", "method": {"name": "r²SCAN", "program": "dft", "known_error": "On compounds other than oxides and halides in our tests, it missed measured formation enthalpies by 0.06 eV per atom and volumes by 1.6% on average. Its competing phases and elements may have used any of our builds. Put on one zero, their energies agreed within 0.13 meV per atom in nine of ten, but about one magnetic run in fifty ended in another state."}, "notes": ["A learned potential took the relaxation's first steps, and DFT finished it. No distortion of lower symmetry was looked for, except any that an order of spins or orbitals brings, so the crystal may be unstable against one.", "The hull is built from a list of measured and predicted phases of these elements, in the same method. Most of those were relaxed by a learned potential and then loosely by DFT, which in a few left the potential's cell as it was.", "In our tests the cohesive energies of 22 transition metals missed by 0.4 eV per atom on average, and a compound carries its elements' errors in proportion.", "The formation energy is relative to fcc Ag, hcp Y (ferromagnetic in r²SCAN, unlike the real metal; the moments lower that metal by about 40 meV per Y atom) and trigonal Se.", "r²SCAN puts Cu's and Ag's filled d levels too high, so such a compound's gap is typically 0.6 to 1.1 eV too narrow, and can close."], "caution": "Some of these results are doubtful; see the notes after them.", "structure": {"cell": {"a": 4.077, "c": 6.702}, "sites": [["Ag", "1a", 0, 0, 0], ["Y", "1b", 0, 0, 0.5], ["Se", "2d", "1/3", "2/3", 0.2544]], "relaxed_in": "r²SCAN", "before_relaxation": {"source": "a calculated one from the Alexandria database", "space_group": "P-3m1", "cell": {"a": 4.098, "c": 6.722}, "sites": [["Ag", "1a", 0, 0, 0], ["Y", "1b", 0, 0, 0.5], ["Se", "2d", "1/3", "2/3", 0.2537]]}}, "values": {"formation_energy_eV_per_atom": -1.409, "energy_above_hull_meV_per_atom": 25, "cohesive_energy_eV_per_atom": 4.42, "band_gap_eV": 1.49, "gap_is_direct": false, "least_direct_gap_eV": 1.86, "density_g_per_cm3": 6.1, "volume_Å3_per_atom": 24.12, "magnetic_order": "none", "dimensions_of_bonding": 3, "is_polar": false, "nearest_neighbours_Å": {"Y–Se": 2.87, "Ag–Se": 2.91}, "neighbours": {"Ag": "6 Se at 2.91 Å and 2 Y at 3.35 Å [AgSe₆ octahedron]", "Y": "6 Se at 2.87 Å and 2 Ag at 3.35 Å [YSe₆ octahedron]", "Se": "3 Y at 2.87 Å and 3 Ag at 2.91 Å"}, "lowest_mixture_of_other_formulas": [{"formula": "Y2Se3", "space_group": "Fddd", "share_of_atoms": 0.625, "formation_energy_eV_per_atom": -2.198, "structure_is_from": "the Materials Project"}, {"formula": "Ag2Se", "space_group": "P2_12_12_1", "share_of_atoms": 0.375, "formation_energy_eV_per_atom": -0.132, "structure_is_from": "the Materials Project"}], "energy_above_that_mixture_meV_per_atom": 14}, "measured": ["Measured on AgYSe2 (orthorhombic, AgErSe2 type, P212121): density 5.79 g/cm³ (X-ray density)."], "notes_on_the_results": {"notes": ["Through its 6 Se, Ag shares faces with 2 Y, edges with 6 Ag, and corners with 12 Y. Through its 6 Se, Y shares faces with 2 Ag, edges with 6 Y, and corners with 12 Ag.", "The crystal lies 25 meV per atom above another structure of this formula, one built by analogy with a form of YAgTe₂, in space group P-42_1m. That structure has a formation energy of −1.434 eV per atom and 24.5 Å³ per atom, and is listed with 8 atoms in its primitive cell. On its own mesh of k-points, that structure's gap is 1.4 eV in r²SCAN.", "Another structure of this formula, one from the Materials Project in space group P2_12_12_1, lies 15 meV per atom below the crystal.", "No moments survive from a start with parallel spins.", "The band gap is indirect, from A to L. The least direct gap lies at L."]}, "run_times": {"relaxation_and_ground_state": ["The learned potential PET-MAD, first guess at the structure, which DFT may not use (4 atoms): 9 s on 4 vCPUs (AMD EPYC).", "r²SCAN single point, 2 runs (4 atoms): 6 s (144 k-points, spin-polarised) and 7 s (450 k-points) on 4 vCPUs (AMD EPYC).", "r²SCAN relaxation (4 atoms, 144 k-points, 5 steps): 7 s on 4 vCPUs (AMD EPYC).", "r²SCAN single point with band energies, 2 runs (4 atoms, 144 k-points): 7 s (bands at 83 k-points) and 8 s (bands at 37 k-points) on 4 vCPUs (AMD EPYC).", "Together these used 2.9 vCPU-minutes."]}}